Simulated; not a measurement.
{"formula": "MgHf", "space_group": "R-3m", "property": "plasma frequency and Fermi velocity", "method": {"name": "r²SCAN", "program": "The DFT code and BoltzTraP2 26.3.1", "known_error": "In our tests on 28 metals, its plasma frequencies missed the measured ones by 13% in the median and were mostly too high, most of all in the magnets Fe and FeSn, at 1.7 and 2.6 times the measured."}, "notes": ["BoltzTraP2 interpolated the bands from 728 irreducible k-points. The sums over the Fermi surface are at 300 K, without spin–orbit coupling. The plasma frequency is Drude's, unscreened. All electrons are taken to have one mean free path λ, which isn't calculated. Correlations that make electrons heavier are left out."], "caution": "The crystal's structure or ground state is in some doubt; see the notes after the results.", "structure": {"cell": {"a": 3.2, "c": 30.819}, "sites": [["Mg", "6c", 0, 0, 0.1244], ["Hf", "6c", 0, 0, 0.2945]], "relaxed_in": "r²SCAN", "starting_structure": "a calculated one from the Alexandria database"}, "values": {"plasma_frequency_eV": 3.82, "rms_fermi_velocity_1e5_m_per_s": 4.94, "resistivity_times_mean_free_path_1e-16_ohm_m2": 18.5, "lowest_plasma_frequency_eV": 2.77, "highest_plasma_frequency_eV": 4.24, "resistivity_times_mean_free_path_along_best_axis_1e-16_ohm_m2": 15.3, "resistivity_times_mean_free_path_along_worst_axis_1e-16_ohm_m2": 31.7}, "ground_state": {"method": "r²SCAN", "program": "dft", "energy_above_hull_meV_per_atom": 41, "magnetic_order": "none"}, "notes_on_the_results": {"notes": ["The plasma frequency is 4.24 eV in the ab plane and 2.77 along c, with a root mean square of 3.82. On their own k-mesh, these sums have 0.52 states per eV and atom at the Fermi level.", "The resistivity times λ is 15.3 × 10⁻¹⁶ Ω m² in the ab plane and 31.7 along c, with a harmonic mean of 18.5.", "The remaining notes are on the crystal's structure and ground state.", "The crystal lies 41 meV per atom above another structure of this formula, one from Alexandria in space group P4/nmm."]}, "run_times": {"this_property": ["r²SCAN single point with band energies, 4 runs (4 atoms, 675 k-points): from 12 s (bands at 111 k-points) to 30 s (bands at 320 k-points) on 4 vCPUs (Intel Xeon), summing to 88 s.", "r²SCAN single point with band energies (4 atoms, 675 k-points, bands at 728 k-points): 6 s on 16 vCPUs (AMD EPYC).", "BoltzTraP2, band interpolation and Boltzmann transport, 3 runs (4 atoms, 4 bands): from 3 s (111 irreducible k-points) to 8 s (728 irreducible k-points) on 4 vCPUs (AMD EPYC), summing to 16 s.", "Together these used 8.5 vCPU-minutes."]}}